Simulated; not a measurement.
{"formula": "Y2Co12Si7", "space_group": "P-6", "property": "orbital make-up of the electronic states", "method": {"name": "r²SCAN, with Löwdin's projections of the states", "program": "our DFT code", "known_error": "In our tests on 61 crystals, our DFT code and VASP agreed within 0.05 eV on a centre and 1 point on a share nine times in ten, but another choice of orbitals often changes a share by 10 to 60% of itself, and typically moves a centre by 0.1 eV, or by 0.3 for an early metal's d and 0.7 for a metal's p."}, "notes": ["Our DFT code projects the states on free atoms' orbitals, made orthogonal by Löwdin's method, and our own script averages over energy, so counts and shares are approximate.", "A shell's centre is the mean energy of the middle 80% of its filled states, over all its element's atoms, and its marks are the means around their 10% and 90% points. Its count includes its share of the bonds, so a formally empty shell has one too.", "Energies are from the Fermi level, and states are counted down to −12 eV, or −17 for Y 4d and Si 3p. A shell may have gaps between its marks, so its centre is a mean and needn't be a level. Weight in a distant band can pull a mark far out, and the centre too.", "Densities of states are of both spins, and are converged to about 5%, except beside narrow peaks and in dips. Those at the Fermi level are averaged over about 0.1 eV, so beside a steep edge they take in its tail.", "The rest of the states lies in shells that aren't named, such as most elements' outer s, or in no orbital, as between the atoms. Most metals' empty p shells aren't projected on, so their neighbours' counts and shares take in part of that weight.", "The d shell of Y is wide enough to take in part of the neighbours' states, so its weight in the filled states and at the Fermi level can be too high.", "The remaining notes are on the crystal's structure and ground state.", "r²SCAN puts the magnetic metals Cr, Fe and Co too low in energy beside many of their compounds, so one that has been made can seem unstable, most of all where that element is among its competing phases.", "r²SCAN can give a metal moments that are too large, or that the real one lacks, and can choose the wrong order."], "values": {"filled_shells": {"Y 4d": {"electrons_per_atom": 2.3, "centre_eV": -3.05, "lower_mark_eV": -8.0, "upper_mark_eV": -0.6}, "Co 3d": {"electrons_per_atom": 8.0, "centre_eV": -1.97, "lower_mark_eV": -4.1, "upper_mark_eV": -0.6}, "Si 3p": {"electrons_per_atom": 3.0, "centre_eV": -4.01, "lower_mark_eV": -6.3, "upper_mark_eV": -1.6}}, "states_at_the_fermi_level_per_eV_per_atom": 0.57, "mean_states_per_eV_per_atom_in_ranges_from_the_fermi_level": {"−1.5 to 0 eV": 1.36, "−0.3 to 0 eV": 0.54, "0 to 0.3 eV": 0.49, "0 to 1.5 eV": 0.55}, "shares_at_the_fermi_level_percent": {"Co 3d": 73, "Si 3p": 12, "Y 4d": 8, "the rest": 8}, "states_at_the_fermi_level_per_eV_per_atom_of_its_element": {"Y 4d": 0.47, "Co 3d": 0.72, "Si 3p": 0.2}}, "structure": {"cell": {"a": 9.032, "c": 3.664}, "sites": [["Y", "1a", 0, 0, 0], ["Y", "1d", "1/3", "2/3", 0.5], ["Co", "3j", 0.1021, 0.3881, 0], ["Co", "3j", 0.3894, 0.2044, 0], ["Co", "3k", 0.046, 0.7633, 0.5], ["Co", "3k", 0.5552, 0.122, 0.5], ["Si", "1e", "2/3", "1/3", 0], ["Si", "3j", 0.0633, 0.6197, 0], ["Si", "3k", 0.2685, 0.0399, 0.5]], "relaxed_in": "r²SCAN", "starting_structure": "a calculated one from the Alexandria database"}, "ground_state": {"method": "r²SCAN", "program": "our DFT code", "energy_above_hull_meV_per_atom": 36, "magnetic_order": "ferromagnetic"}, "notes_on_the_results": {"notes": ["Within 1.5 eV of the Fermi level the density of states, per eV and atom and averaged over about 0.1 eV, is highest (1.94) at −0.95 eV. It stays above half of that from −2.63 to −0.43 eV, which reaches beyond those 1.5 eV. Within 1.5 eV of the Fermi level it is lowest (0.36) at +1.45 eV."]}, "run_times": {"this_property": ["Our DFT code, r²SCAN single point with density of states (21 atoms, 250 k-points, 1,458-point k-mesh for the density of states, spin-polarised): 4.0 min on 16 vCPUs (AMD EPYC)."]}}